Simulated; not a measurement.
{"material": "amorphous SiO₂/largely crystalline HfO₂ with an oxide layer of 75% Pa and 25% In", "family": "dipole layers between amorphous silica and largely crystalline hafnia", "design": {"dopant": "In", "codopant": "Pa", "share": 75}, "added_cations_1e14_per_cm2": {"In": 1.81, "Pa": 5.44}, "method": "Learned potentials made this structure. NEP89 quenched the two films, and PET-MAD relaxed them, and then, with every mass set to 25 u, melted the middle of the stack at 5000 K, held it at 3200 K for 4.5 ps, cooled it to 1400 K in 9 ps and then to 100 K, and relaxed it. r²SCAN at 500 eV (PAW, Γ point, dipole correction) then relaxed it for up to 12 steps, towards 0.12 eV/Å. Atoms tagged 0 stayed where the potentials put them, and those tagged 2 moved as one body. The undoped stacks' and crystalline oxides' values were calculated beforehand in the DFT code, with the same PAW files. A threshold shift is the vacuum step of a blank, which is the same stack with a layer of HfO₂, less this stack's.", "check_against_measurements": "This method missed its check: for six elements, differences between mean shifts were 0.32 V off, where 0.25 was allowed and predicting no change gives 0.44. That supports a large change's direction, and not its size. The other quantities are unchecked. No measured shift was compared for In. No measured shift was compared for Pa.", "limits": "There is no silicon channel, gate metal or fixed charge, and the layer was put at the interface by hand. The potentials have no explicit long-range electrostatics. PET-MAD's energies favour large dipoles more than r²SCAN's do, so it probably exaggerates differences between layers. The slab's free faces can set its gap. The melt's height is fixed by an assumed volume for each oxide, which the added thickness mostly repeats.", "note": "This is one small glass. Its step scatters from glass to glass by 0.6 to 1.2 V, depending on the layer, so only the mean of many is a prediction. A state's shares are as the DFT code divides it among the atoms, and another division would give other shares.", "zero_of_the_shifts": "The blank only adds HfO₂ to HfO₂, which should shift nothing, yet its vacuum step lies 0.26 ± 0.05 V from that of the stack with no layer, for an unknown cause. So the zero of these shifts is unsure by about that much, and those from the blank were mostly more negative than the measured ones. This layer's mean shift is negative from the blank and positive from the stack with no layer, so the calculation doesn't show which way it moves a threshold.", "threshold_shift_of_all_cells_V": {"mean": -0.176, "standard_error": 0.06, "cells": 127, "mean_from_the_stack_with_no_layer": 0.085}, "r2SCAN": {"vacuum_step_hafnia_less_silica_eV": -1.411, "slab_gap_eV": 2.891, "highest_filled_state_shares": {"O": 0.95, "Si": 0.0, "Hf": 0.05, "Pa": 0.0, "In": 0.0}, "lowest_empty_state_shares": {"O": 0.11, "Si": 0.0, "Hf": 0.01, "Pa": 0.87, "In": 0.0}, "threshold_shift_V": -0.133, "largest_force_left_eV_per_angstrom": 0.399, "dopants": {"In": {"effective_coordination_number": 4.78, "oxygen_bond_angstrom": 2.13, "share_of_its_oxygens_on_Si": 0.6, "share_of_its_oxygens_on_Hf": 0.3}, "Pa": {"effective_coordination_number": 5.86, "oxygen_bond_angstrom": 2.195, "share_of_its_oxygens_on_Si": 0.29, "share_of_its_oxygens_on_Hf": 0.65}}, "Si_O_Si_bridges": 43, "oxygens_on_one_Si": 11, "O_O_bonds": 0}, "structure_from_the_learned_potentials": {"cell_angstrom": [10.5, 10.5, 30.0], "elements": "O Si Si Si O O O Si O O O O O O O Si O O Si Si O O Si O O Si O O Si O Si O Si O Si O O O Si O O O O O Si Si O O O Si O O O O Si O O Si O O O O O Si O Si O Si Si Si O O O O O Hf O Hf O O Hf Hf Hf Hf Hf O O O Hf O O O O Hf O Hf O O O O O O O O O O O O O Hf O Hf Hf O Hf Hf O O O O Hf Hf O O O Hf O O Hf O Hf Hf Hf O O O Hf O O O O Hf O O Pa In O O Pa O Pa O O O Pa O Pa O O O In O O Pa O O O O O O", "tags": "11101010011010101100010010001110100001111110111101101010100001010011101011112111111121212122222122121222122212212221111121112221112222112212212111111111111111111111111111", "positions_angstrom": [[1.806, 4.902, 15.786], [6.308, 9.507, 10.602], [0.894, 4.999, 14.413], [6.634, 8.382, 7.649], [2.358, 4.343, 18.292], [3.826, 2.789, 8.964], [7.158, 8.706, 11.807], [9.465, 2.589, 8.416], [0.504, 2.255, 7.953], [1.409, 10.05, 12.642], [0.352, 8.616, 10.683], [0.215, 10.23, 7.91], [2.312, 1.668, 13.987], [9.564, 5.928, 6.229], [5.796, 2.388, 13.012], [0.152, 10.073, 6.275], [10.415, 3.332, 11.787], [6.209, 6.523, 11.061], [8.408, 1.641, 5.98], [4.251, 2.934, 7.424], [5.741, 6.997, 7.651], [6.625, 0.56, 11.066], [5.97, 5.375, 7.572], [7.142, 5.053, 6.508], [4.63, 4.475, 10.862], [5.689, 0.572, 6.242], [8.088, 7.968, 7.106], [10.138, 7.206, 8.54], [9.45, 2.084, 11.466], [1.689, 4.652, 13.01], [6.12, 4.99, 10.552], [8.391, 1.663, 7.615], [3.553, 3.318, 10.499], [6.766, 9.087, 9.091], [2.854, 0.858, 6.288], [1.548, 0.157, 5.615], [4.211, 0.313, 5.572], [1.337, 0.592, 10.116], [10.242, 7.182, 10.163], [4.349, 0.399, 13.403], [7.321, 4.245, 11.293], [9.789, 0.497, 11.566], [2.076, 3.973, 10.437], [4.683, 4.481, 7.125], [0.614, 10.122, 11.226], [1.279, 0.428, 14.023], [0.335, 6.455, 14.069], [9.091, 2.295, 9.926], [3.076, 2.492, 6.362], [9.996, 2.361, 15.238], [0.492, 5.907, 10.857], [6.43, 4.784, 9.007], [8.716, 7.046, 10.621], [9.149, 4.119, 8.02], [7.574, 7.125, 11.734], [2.651, 0.53, 7.898], [3.168, 8.411, 14.374], [9.586, 7.378, 7.006], [9.504, 0.503, 5.581], [8.792, 3.213, 5.581], [6.974, 1.133, 5.391], [3.553, 2.316, 11.77], [6.045, 9.573, 6.736], [3.914, 1.998, 13.362], [5.433, 1.809, 7.278], [8.686, 4.574, 6.526], [8.204, 2.172, 12.535], [6.834, 1.224, 12.546], [1.025, 4.513, 11.53], [1.196, 0.878, 8.532], [3.444, 0.055, 20.27], [10.424, 8.464, 6.109], [8.072, 5.075, 20.014], [9.504, 8.268, 18.604], [1.325, 3.122, 20.85], [4.808, 6.756, 18.688], [10.053, 1.326, 22.794], [3.149, 3.591, 20.096], [4.806, 5.054, 19.904], [9.765, 2.414, 19.012], [4.43, 0.485, 18.647], [9.974, 3.834, 20.31], [10.013, 8.966, 20.458], [6.746, 8.974, 20.465], [6.553, 5.105, 24.182], [0.047, 5.46, 19.163], [4.805, 9.057, 24.547], [4.824, 2.69, 20.967], [4.805, 7.689, 23.076], [8.408, 2.079, 15.588], [3.049, 3.854, 22.596], [6.553, 6.572, 22.788], [10.057, 3.854, 22.599], [10.053, 5.103, 24.185], [3.051, 1.325, 22.791], [3.303, 8.956, 16.286], [4.8, 3.808, 24.547], [1.306, 9.053, 24.548], [1.46, 10.04, 15.38], [10.052, 6.573, 22.792], [6.3, 0.117, 19.384], [1.305, 3.807, 24.559], [1.302, 0.996, 24.609], [8.303, 1.0, 24.608], [2.79, 6.85, 19.175], [8.3, 6.251, 24.606], [6.56, 3.852, 22.599], [4.804, 0.998, 24.601], [4.094, 2.99, 14.663], [4.804, 2.439, 23.075], [6.561, 9.102, 22.593], [8.14, 1.346, 19.365], [1.302, 7.688, 23.074], [1.302, 6.25, 24.606], [8.304, 7.69, 23.074], [1.44, 6.046, 17.763], [10.166, 3.872, 14.622], [3.345, 2.176, 18.726], [6.631, 7.705, 18.92], [1.22, 8.02, 20.994], [10.053, 10.35, 24.179], [3.018, 8.678, 20.331], [8.5, 10.322, 20.598], [8.451, 4.329, 17.256], [3.055, 6.574, 22.792], [6.556, 10.354, 24.178], [10.055, 9.103, 22.592], [5.48, 8.947, 15.555], [6.423, 3.949, 20.517], [6.607, 4.827, 15.021], [1.302, 2.441, 23.083], [8.305, 2.443, 23.081], [3.052, 10.35, 24.178], [8.308, 3.808, 24.558], [8.624, 0.223, 17.649], [1.615, 8.148, 17.145], [3.052, 5.102, 24.183], [6.557, 1.324, 22.788], [7.594, 7.411, 16.142], [4.805, 6.25, 24.609], [8.307, 9.057, 24.549], [5.801, 6.702, 15.629], [3.052, 9.102, 22.591], [6.072, 1.11, 16.717], [0.118, 9.767, 17.229], [7.159, 4.15, 13.244], [6.682, 2.769, 18.874], [8.358, 7.806, 20.98], [7.37, 10.352, 15.836], [9.277, 9.283, 15.502], [4.783, 8.878, 13.215], [3.41, 0.448, 16.827], [4.858, 7.939, 20.86], [10.323, 1.176, 14.146], [6.674, 3.457, 16.761], [5.337, 6.933, 13.701], [2.801, 2.803, 16.477], [4.117, 6.929, 16.723], [4.788, 9.165, 10.992], [4.617, 3.65, 16.991], [9.199, 7.195, 14.86], [6.2, 5.633, 17.527], [0.72, 10.09, 19.175], [8.485, 6.291, 18.187], [4.099, 8.926, 18.384], [6.988, 0.078, 13.701], [10.104, 6.424, 16.775], [8.01, 6.488, 13.155], [8.205, 2.676, 21.005], [0.641, 2.119, 16.404]]}, "structure_after_r2SCAN": {"cell_angstrom": [10.5, 10.5, 30.0], "elements": "O Si Si Si O O O Si O O O O O O O Si O O Si Si O O Si O O Si O O Si O Si O Si O Si O O O Si O O O O O Si Si O O O Si O O O O Si O O Si O O O O O Si O Si O Si Si Si O O O O O Hf O Hf O O Hf Hf Hf Hf Hf O O O Hf O O O O Hf O Hf O O O O O O O O O O O O O Hf O Hf Hf O Hf Hf O O O O Hf Hf O O O Hf O O Hf O Hf Hf Hf O O O Hf O O O O Hf O O Pa In O O Pa O Pa O O O Pa O Pa O O O In O O Pa O O O O O O", "tags": "11101010011010101100010010001110100001111110111101101010100001010011101011112111111121212122222122121222122212212221111121112221112222112212212111111111111111111111111111", "positions_angstrom": [[1.523, 5.072, 15.576], [6.21, 9.572, 10.541], [0.733, 5.28, 14.158], [6.634, 8.382, 7.649], [1.868, 4.464, 18.064], [3.826, 2.789, 8.964], [6.926, 8.759, 11.793], [9.465, 2.589, 8.416], [0.504, 2.255, 7.953], [1.375, 10.272, 12.594], [0.47, 8.567, 10.717], [0.215, 10.23, 7.91], [2.218, 1.915, 13.99], [9.564, 5.928, 6.229], [5.698, 2.365, 12.966], [0.152, 10.073, 6.275], [10.508, 3.188, 11.701], [6.156, 6.573, 10.928], [8.408, 1.641, 5.98], [4.251, 2.934, 7.424], [5.741, 6.997, 7.651], [6.523, 0.612, 10.996], [5.97, 5.375, 7.572], [7.142, 5.053, 6.508], [4.644, 4.477, 10.864], [5.689, 0.572, 6.242], [8.088, 7.968, 7.106], [10.138, 7.206, 8.54], [9.423, 2.015, 11.414], [1.62, 4.822, 12.866], [6.132, 4.996, 10.561], [8.391, 1.663, 7.615], [3.55, 3.357, 10.478], [6.766, 9.087, 9.091], [2.854, 0.858, 6.288], [1.548, 0.157, 5.615], [4.211, 0.313, 5.572], [1.32, 0.604, 10.112], [10.191, 7.207, 10.157], [4.148, 0.415, 13.396], [7.35, 4.363, 11.361], [9.677, 0.395, 11.456], [2.095, 4.054, 10.342], [4.683, 4.481, 7.125], [0.566, 10.125, 11.176], [1.126, 0.726, 13.92], [0.216, 6.744, 13.833], [9.051, 2.29, 9.899], [3.076, 2.492, 6.362], [9.706, 2.72, 14.906], [0.312, 5.836, 10.768], [6.43, 4.784, 9.007], [8.68, 7.276, 10.658], [9.149, 4.119, 8.02], [7.438, 7.224, 11.664], [2.651, 0.53, 7.898], [2.705, 8.462, 14.189], [9.586, 7.378, 7.006], [9.504, 0.503, 5.581], [8.792, 3.213, 5.581], [6.974, 1.133, 5.391], [3.467, 2.39, 11.776], [6.045, 9.573, 6.736], [3.961, 2.072, 13.34], [5.433, 1.809, 7.278], [8.686, 4.574, 6.526], [8.135, 2.179, 12.384], [6.767, 1.263, 12.473], [0.974, 4.489, 11.402], [1.196, 0.878, 8.532], [3.044, 0.112, 20.128], [10.424, 8.464, 6.109], [7.538, 5.089, 19.728], [9.101, 8.341, 18.221], [0.777, 3.171, 20.552], [4.33, 6.811, 18.433], [9.506, 1.301, 22.444], [2.597, 3.659, 19.834], [4.328, 5.095, 19.617], [9.313, 2.452, 18.72], [3.95, 0.65, 18.538], [9.44, 3.875, 20.009], [9.523, 8.927, 20.137], [6.239, 9.009, 20.13], [6.006, 5.08, 23.833], [-0.5, 5.547, 18.891], [4.258, 9.032, 24.197], [4.286, 2.652, 20.568], [4.258, 7.664, 22.727], [8.094, 2.703, 15.032], [2.502, 3.829, 22.247], [6.006, 6.548, 22.438], [9.51, 3.829, 22.25], [9.506, 5.078, 23.836], [2.504, 1.3, 22.442], [2.962, 9.123, 16.082], [4.254, 3.783, 24.198], [0.759, 9.028, 24.199], [1.193, 10.329, 15.275], [9.505, 6.548, 22.443], [5.852, 0.151, 19.016], [0.758, 3.782, 24.21], [0.756, 0.971, 24.26], [7.756, 0.975, 24.258], [2.308, 6.956, 18.837], [7.753, 6.226, 24.256], [6.013, 3.827, 22.25], [4.257, 0.973, 24.252], [4.122, 2.992, 14.732], [4.257, 2.414, 22.726], [6.014, 9.077, 22.244], [7.664, 1.387, 18.97], [0.756, 7.663, 22.724], [0.755, 6.225, 24.257], [7.757, 7.665, 22.725], [0.954, 6.141, 17.493], [9.905, 4.231, 14.219], [2.593, 2.184, 18.495], [6.149, 7.804, 18.548], [0.684, 7.904, 20.681], [9.506, 10.325, 23.83], [2.425, 8.775, 19.997], [8.047, 10.335, 20.186], [7.894, 4.406, 17.082], [2.508, 6.549, 22.442], [6.009, 10.329, 23.829], [9.508, 9.078, 22.243], [5.022, 9.032, 15.308], [5.905, 3.915, 20.151], [6.194, 4.991, 14.696], [0.756, 2.416, 22.733], [7.758, 2.418, 22.731], [2.506, 10.325, 23.829], [7.762, 3.783, 24.208], [8.307, 0.312, 17.277], [1.175, 8.242, 16.806], [2.505, 5.078, 23.834], [6.01, 1.3, 22.439], [7.196, 7.641, 15.806], [4.258, 6.225, 24.26], [7.76, 9.032, 24.2], [5.409, 6.834, 15.326], [2.506, 9.077, 22.242], [5.976, 1.234, 16.279], [-0.229, 9.846, 17.01], [7.546, 4.24, 13.326], [6.195, 2.781, 18.489], [7.834, 7.802, 20.601], [6.916, 10.1, 15.655], [9.066, 9.38, 15.288], [4.086, 8.898, 12.847], [3.21, 0.648, 16.6], [4.333, 7.962, 20.48], [10.172, 1.493, 13.89], [6.127, 3.511, 16.302], [4.949, 7.116, 13.404], [2.437, 2.915, 16.342], [3.723, 7.088, 16.457], [4.632, 9.294, 10.779], [4.177, 3.681, 17.06], [9.027, 7.375, 14.68], [5.755, 5.732, 17.186], [0.483, 9.951, 19.007], [7.964, 6.3, 17.935], [3.59, 9.106, 18.138], [6.967, 0.134, 13.629], [9.622, 6.397, 16.479], [7.866, 6.574, 13.094], [7.668, 2.654, 20.652], [0.247, 2.507, 16.138]]}, "run_times": ["melt and quench of 2 cells with the learned potential PET-MAD, 64 runs (170 atoms): 4,447 to 6,312 s each on 4 vCPUs (AMD EPYC).", "r²SCAN relaxation, 128 runs (170 atoms): 335 to 3,341 s each on 16 vCPUs (AMD EPYC, Intel Xeon).", "HSE06 single point, 4 runs (170 atoms): 583 to 734 s each on 16 vCPUs (AMD EPYC)."]}